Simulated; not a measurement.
{"formula": "CmOBr", "space_group": "P4/nmm", "property": "refractive index and optical absorption", "method": {"name": "r²SCAN+rVV10 by independent particles, moved to HSE06's gap, without excitons, local fields, phonons or spin–orbit coupling", "program": "dft", "known_error": "We have no test on magnets, and in our tests on 54 other crystals with direct gaps over 1.2 eV, it missed the refractive index measured below the gap by 3% on average."}, "notes": ["In a magnet one shift for all transitions is crude, and those within an ion's own shell, which colour many such crystals, are missing. Local fields would lower the index and the absorption most for light polarised perpendicular to its layers. In our tests on four layered semiconductors, that index less the one within the layers was 0.2 to 0.6 too high, so a large birefringence may be half the real one, and a small one many times too small or of the wrong sign. If p, d or f levels of Cm form a band edge, spin–orbit coupling mixes them, which can brighten a weak or forbidden transition, though not one that parity forbids, and can shrink the spread between polarisations. r²SCAN+rVV10 misplaces the f levels of Cm, so the transitions from or to them are unreliable.", "Spin–orbit coupling, which is left out, narrows the band gap by an estimated 0.32 eV, and may move the onsets by as much.", "The onsets share the error of HSE06's gap. We have no test on such magnets, and in our tests on four magnetic dioxides of actinides HSE06 missed the measured gap by 0.3 eV on average.", "The remaining notes are on the crystal's structure and ground state.", "Nearly all the compounds of Cm from which the hull is built are copies of like elements' compounds, so a missing competing phase is likelier than usual.", "The gap in r²SCAN+rVV10 is typically 20 to 30% too narrow, by our tests.", "With spin–orbit coupling a gap in r²SCAN+rVV10 is usually too narrow, so it needn't be nearer the real one than the gap without.", "r²SCAN+rVV10 can choose the wrong magnetic order, or give one to a crystal that really has none."], "caution": "The crystal's structure or ground state is in some doubt; see the notes after the results.", "structure": {"origin_choice": 2, "cell": {"a": 3.953, "c": 7.832}, "sites": [["Cm", "2c", 0.25, 0.25, 0.1531], ["O", "2a", 0.75, 0.25, 0], ["Br", "2c", 0.25, 0.25, 0.6502]], "relaxed_in": "r²SCAN+rVV10", "starting_structure": "a guess, made by putting other elements into another crystal's structure, with its cell estimated from like compounds, by learned potentials and a fit to DFT's volumes"}, "values": {"refractive_index_at_long_wavelengths": 2.1, "electronic_permittivity": 4.39, "refractive_index_at_589_nm": 2.14, "refractive_index_at_589_nm_by_polarisation": {"across c": 2.16, "along c": 2.09}, "birefringence_at_long_wavelengths": 0.069, "birefringence_at_589_nm": 0.074, "abbe_number": 37, "onset_of_direct_absorption_at_1_per_μm_eV": 5.35, "onset_above_band_gap_eV": 0.11, "onset_of_direct_absorption_at_10_per_μm_eV": 5.64, "direct_absorption_at_589_nm_per_μm": 0, "efficiency_of_an_ideal_solar_cell_0.5_μm_thick_by_direct_absorption_percent": 0.0}, "ground_state": {"method": "r²SCAN+rVV10", "program": "dft", "energy_above_hull_meV_per_atom": 0, "magnetic_order": "antiferromagnetic"}, "notes_on_the_results": {"notes": ["Every transition is moved up by 1.35 eV, which makes the least direct gap 5.25 eV, as in HSE06. That is also its band gap, to within 0.02 eV.", "The transition across r²SCAN+rVV10's least direct gap, at A, is forbidden or nearly so: its Kane energy 2|p|²/m is under 0.01 eV. The first transition at that point whose mean Kane energy is 1 eV or more lies 2.54 eV higher.", "Some polarisation reaches 1 per μm at 5.34 eV, and at 5.58 eV all of them do, a spread of 0.24 eV. By axis, it is first reached at 5.34 eV across c and 5.58 eV along c.", "Up to 12 eV, the mean ε₂, smoothed by 0.1 eV, has peaks of 3.5 at 5.9 eV, 7.6 at 9.2 eV and 6.5 at 10.5 eV.", "The remaining notes are on the crystal's structure and ground state.", "In rougher runs, whose k-points may differ, another magnetic order lies only 0.5 meV per Cm above the one that is given, and has a gap in r²SCAN+rVV10 that is about 0.5 eV wider."]}, "run_times": {"this_property": ["HSE06 single point with band energies (6 atoms, 75 k-points, bands at 8 k-points, spin-polarised): 2.0 min on 16 vCPUs (Intel Xeon).", "r²SCAN+rVV10 single point with independent-particle optics, 2 runs (6 atoms, 294 k-points, spin-polarised): 75 s (1 k-point for the optics, 38 empty bands) and 6.5 min (49 empty bands, k·p interpolation between the k-points) on 4 vCPUs (Intel Xeon).", "Together these used 63 vCPU-minutes."]}}